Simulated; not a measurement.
{"formula": "RaYAgTe3", "space_group": "Cmcm", "property": "relaxed structure and formation energy", "method": {"name": "r²SCAN+rVV10", "program": "dft", "known_error": "On compounds with a large volume per atom in our tests, it missed measured formation enthalpies by 0.06 eV per atom and volumes by 1.7% on average."}, "notes": ["A learned potential took the relaxation's first steps, and DFT finished it. No distortion of lower symmetry was looked for, except any that an order of spins or orbitals brings, so the crystal may be unstable against one.", "The values with spin–orbit coupling rest on a further run, with no atom moved. All the others leave it out.", "The hull is built from a list of measured and predicted phases of these elements, in the same method. Most of those were relaxed by a learned potential and then loosely by DFT, which in a few left the potential's cell as it was.", "In our tests the cohesive energies of 22 transition metals missed by 0.4 eV per atom on average, and a compound carries its elements' errors in proportion.", "A label such as Te1 counts that element's sites, in the structure's order.", "Our list of phases has no other structure of this formula, so none was compared.", "Nearly all the compounds of Ra from which the hull is built are copies of like elements' compounds, so a missing competing phase is likelier than usual.", "Radium has no stable isotope, so this crystal is radioactive.", "r²SCAN+rVV10 puts Cu's and Ag's filled d levels too high, so such a compound's gap is typically 0.6 to 1.1 eV too narrow, and can close.", "With spin–orbit coupling a gap in r²SCAN+rVV10 is usually too narrow, so it needn't be nearer the real one than the gap without."], "values": {"formation_energy_eV_per_atom": -1.465, "energy_above_hull_meV_per_atom": 0, "cohesive_energy_eV_per_atom": 4.25, "band_gap_eV": 1.09, "gap_is_direct": false, "least_direct_gap_eV": 1.42, "density_g_per_cm3": 6.74, "volume_Å3_per_atom": 33.09, "magnetic_order": "none", "formation_energy_with_spin_orbit_eV_per_atom": -1.457, "band_gap_with_spin_orbit_eV": 0.85, "least_direct_gap_with_spin_orbit_eV": 1.21, "dimensions_of_bonding": 3, "is_polar": false, "nearest_neighbours_Å": {"Ag–Te": 2.79, "Y–Te": 3.09, "Ra–Te": 3.55}, "neighbours": {"Ag": "4 Te (2 at 2.79 and 2 at 2.81 Å) [AgTe₄ tetrahedron]", "Ra": "8 Te (2 at 3.55, 4 at 3.65 and 2 at 3.86 Å)", "Y": "6 Te (2 at 3.09 and 4 at 3.13 Å) [YTe₆ octahedron, angles 86 to 94°]", "Te1": "2 Ag at 2.81 Å (108° apart), 2 Y at 3.09 Å and 2 Ra at 3.55 Å", "Te2": "1 Ag at 2.79 Å, 2 Y at 3.13 Å and 3 Ra (2 at 3.65 and 1 at 3.86 Å)"}, "shortest_distances_of_other_pairs_Å": {"Ag–Y": 3.7, "Ag–Ra": 3.96}, "lowest_mixture_of_other_formulas": [{"formula": "RaY2Te4", "space_group": "Pnma", "share_of_atoms": 0.583, "formation_energy_eV_per_atom": -1.822, "structure_is_by_analogy": true}, {"formula": "RaAg2Te2", "space_group": "Pnma", "share_of_atoms": 0.417, "formation_energy_eV_per_atom": -0.886, "structure_is_by_analogy": true}], "energy_above_that_mixture_meV_per_atom": -33}, "structure": {"cell": {"a": 4.546, "b": 15.211, "c": 11.486}, "sites": [["Ag", "4c", 0, 0.4664, 0.25], ["Ra", "4c", 0, 0.7534, 0.25], ["Y", "4a", 0, 0, 0], ["Te", "4c", 0, 0.0746, 0.25], ["Te", "8f", 0, 0.3635, 0.0486]], "relaxed_in": "r²SCAN+rVV10", "before_relaxation": {"source": "a guess, made by putting other elements into another crystal's structure, with its cell estimated from like compounds, by learned potentials and a fit to DFT's volumes", "space_group": "Cmcm", "cell": {"a": 4.6, "b": 15.357, "c": 11.565}, "sites": [["Ag", "4c", 0, 0.4648, 0.25], ["Ra", "4c", 0, 0.7506, 0.25], ["Y", "4a", 0, 0, 0], ["Te", "4c", 0, 0.069, 0.25], ["Te", "8f", 0, 0.3653, 0.0471]]}}, "notes_on_the_results": {"notes": ["Through its 4 Te, Ag shares edges with 3 Ra and 4 Y, and corners with 2 Ag (Ag–Te–Ag 108°) and 4 Ra. Through its 8 Te, Ra shares faces with 2 Ra, edges with 3 Ag, 4 Ra and 6 Y, and corners with 4 Ag and 4 Y. Through its 6 Te, Y shares edges with 4 Ag, 6 Ra and 2 Y, and corners with 4 Ra and 2 Y (Y–Te–Y 137°).", "The formation energy is relative to fcc Ag, bcc Ra, hcp Y (ferromagnetic in r²SCAN+rVV10, unlike the real metal; the moments lower that metal by about 40 meV per Y atom) and trigonal Te.", "The relaxed crystal is itself among the listed phases, one built by analogy with a form of BaYAgTe₃.", "No moments survive from a start with parallel spins.", "The band gap is indirect, from Γ to the zone-boundary point k = (0, 1, 0). The least direct gap lies at the zone-boundary point k = (0, 1, 0). Here k is in the reciprocal axes of the conventional cell."]}, "run_times": {"relaxation_and_ground_state": ["The learned potential PET-MAD, first guess at the structure, which DFT may not use (12 atoms): 9 s on 4 vCPUs (Intel Xeon).", "r²SCAN+rVV10 single point, 3 runs (12 atoms): from 36 s (20 k-points) to 2.7 min (24 k-points, spin-polarised) on 4 vCPUs (Intel Xeon), summing to 4.7 min.", "r²SCAN+rVV10 relaxation (12 atoms, 24 k-points, 8 steps): 6.7 min on 4 vCPUs (Intel Xeon).", "r²SCAN+rVV10 single point with band energies (12 atoms, 24 k-points, bands at 49 k-points): 43 s on 16 vCPUs (Intel Xeon).", "r²SCAN+rVV10 single point with band energies (12 atoms, 24 k-points, bands at 8 k-points): 53 s on 4 vCPUs (Intel Xeon).", "r²SCAN+rVV10+SOC single point with band energies, 2 runs (12 atoms, 20 k-points): 98 s (bands at 10 k-points) and 16 min (with a search for the band edges over many further k-points) on 16 vCPUs (Intel Xeon).", "Together these used 5.6 vCPU-hours."]}}